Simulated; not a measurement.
{"reaction": "SiH2(NMe2)2 → Si(NMe2)2 + H2", "what": "Reductive elimination of H–H from bis(dimethylamino)silane, in the gas", "ligands": {"NMe2": "dimethylamido"}, "about": "Each species is calculated as one uncharged molecule in vacuum, in its lowest form found, whatever its form in a real solid, liquid or vapour. Molecules are chosen to fill series, and some have never been made.", "series": ["Reductive elimination of H–H from SiH2Z2, in the gas"], "method": {"program": "The DFT code, in Gaussian basis sets, with all electrons and scalar relativity (X2C).", "structures": "Shapes, conformers and spins were searched with the learned potential OrbMol-v2. The lowest few of each spin were then relaxed in PBE0-D3(BJ), which also gave the harmonic vibrations. That used x2c-TZVPPall on C and H, and the energies' basis on other atoms.", "energies": "Single points on those structures, each with a search for lower electronic states, in x2c-TZVPPall (quadruple zeta from K on) with added diffuse functions, and with no counterpoise correction. Open shells are unrestricted, and so is a singlet where that lowers it. Each species has the spin that is lowest in ωB97M-V, which is the main method. ωB97M(2) is a double hybrid.", "CCSD(T)": "On restricted Hartree–Fock orbitals, in x2c-TZVPPall, plus MP2's change on going to x2c-QZVPPall with added diffuse functions. Hf to Hg instead have cc-pwCVTZ-PP and cc-pwCVQZ-PP, with core potentials. The valence is correlated, with any shells just under it, and the rest is frozen. It isn't extrapolated to a complete basis.", "thermal_terms": "An ideal gas at 1 bar, of rigid rotors with PBE0-D3(BJ)'s unscaled harmonic vibrations. The entropy of modes under about 100 cm⁻¹ is damped by Grimme's formula. Only one conformer counts, so entropies and free energies of floppy molecules are rough. All the methods share these terms, and the spin–orbit shift.", "charges_and_bond_orders": "Intrinsic charges and spin populations come from the DFT code's own form of intrinsic atomic orbitals, and bond orders are Wiberg–Mayer indices in similar orbitals.", "spin_orbit_coupling": "Only degenerate radicals' first-order lowering is counted, from their PBE0 orbitals, or for a free atom from the DFT code's built-in PBE atom."}, "check_against_measurements": "On 16 measured enthalpies of reductive elimination (of H2, CH4, SiH4 or a halogen, mostly from groups 13 and 14), ωB97M-V is off by a mean of 11 kJ/mol (3.7%), and passes the marks that were set beforehand. Its changes between like molecules are 14% off, and 16 of the 16 clear ones have the right sign. The other methods' mean errors are PBE0-D3(BJ) 2.6% on 17, r²SCAN-D4 5.1% on 17, ωB97M(2) 2.3%, CCSD(T) 2.1% on 17. Cases that the two ωB97M functionals were probably fitted to don't count for those.", "check_of_the_search": "Of 139 random reactions that were searched again, with 2.5 times the effort and other random starts, 0 of 263 species and 2 of 32 saddles came out over 4 kJ/mol lower. The largest fall in a barrier was 41 kJ/mol (13%). The reaction enthalpies moved by a mean of 0.1 kJ/mol (0.04%). That leaves out 1 whose repeat hadn't ended.", "products_less_reactants": {"enthalpy_at_298_K_kJ_per_mol": {"ωB97M-V": 131.7, "PBE0-D3(BJ)": 141.2, "r²SCAN-D4": 138.7, "ωB97M(2)": 132.4, "CCSD(T)": 132.0}, "agreement": "The 5 values agree on its sign. They span 10 kJ/mol, or 7% of ωB97M-V's.", "its_parts_kJ_per_mol": {"ωB97M-V electronic energy": 142.7, "spin–orbit shift": 0.0, "PBE0-D3(BJ) zero-point energy": -17.1, "heating to 298 K": 6.1}, "PBE0-D3(BJ)_entropy_at_298_K_J_per_mol_K": 112, "ωB97M-V_Gibbs_energy_at_1_bar_kJ_per_mol": {"298 K": 98, "500 K": 74, "700 K": 48}, "D3(BJ)_dispersion's_part_of_PBE0's_value_kJ_per_mol": 2.0}, "barrier": {"path": "One step, in the reactant's spin, in which a hydrogen moves from the centre to the ligand, which leaves. No other mechanism was searched, and one may be faster.", "search": "It's the lowest found in 32 tries with the learned potential OrbMol-v2, refined in PBE0-D3(BJ). Only the potential's own saddle, which lies close by, was followed downhill to both sides.", "check_against_measurements": "A check on 9 measured activation energies (of β-hydride elimination from alkyls of B, Al and Ga, and of the decay of SiH4, Si2H6 and GeH4) missed its marks, as only 5 gave a saddle in PBE0. With ωB97M-V added for such saddles, 9 of the same cases give one, and ωB97M-V is off by a mean of 10 kJ/mol (6.3%), and most on Si2H6, whose saddle lies under its products. Its changes between like molecules are 83% off, and too few are clear for a verdict.", "from_the_separate_reactants_to_the_saddle_without_tunnelling": {"enthalpy_at_298_K_kJ_per_mol": {"ωB97M-V": 301.8, "PBE0-D3(BJ)": 289.4, "r²SCAN-D4": 285.7, "ωB97M(2)": 309.8, "CCSD(T)": 301.5}, "agreement": "The 5 values agree on its sign. They span 24 kJ/mol, or 8% of ωB97M-V's.", "its_parts_kJ_per_mol": {"ωB97M-V electronic energy": 313.2, "spin–orbit shift": 0.0, "PBE0-D3(BJ) zero-point energy": -11.4, "heating to 298 K": 0.0}, "PBE0-D3(BJ)_entropy_at_298_K_J_per_mol_K": 7, "ωB97M-V_Gibbs_energy_at_1_bar_kJ_per_mol": {"298 K": 300, "500 K": 298, "700 K": 297}, "D3(BJ)_dispersion's_part_of_PBE0's_value_kJ_per_mol": 0.2}, "saddle_in_PBE0-D3(BJ)": {"imaginary_wavenumber_cm⁻¹": 1255, "breaking": [{"bond": "Si–H", "length_Å": 1.74, "order": 0.69}, {"bond": "Si–H", "length_Å": 1.519, "order": 0.66}], "forming": [{"bond": "H–H", "length_Å": 1.137, "order": 0.25}], "moving_hydrogen's_intrinsic_charge_e": -0.07, "centre's_intrinsic_charge_e": 0.66, "atoms_Å": "Si 0.000 0.000 0.000; H -0.798 0.121 -1.287; H -0.110 1.019 -1.406; C 1.851 -1.862 -0.788; N 1.607 -0.572 -0.189; C 2.761 0.291 -0.190; H 0.958 -2.485 -0.718; H 2.125 -1.785 -1.850; H 2.671 -2.376 -0.273; H 3.041 0.607 -1.207; H 2.569 1.186 0.401; H 3.623 -0.221 0.253; C 0.336 2.660 0.928; N -0.198 1.325 1.062; C -0.872 1.128 2.327; H 1.076 2.884 1.710; H 0.810 2.788 -0.044; H -0.464 3.407 1.015; H -1.280 0.119 2.393; H -1.703 1.835 2.444; H -0.191 1.276 3.176"}}, "rates": {"method": "Transition-state theory for this one path, with no tunnelling or recrossing. It's capped where the step or its reverse would outrun the collisions of hard spheres 5 Å across. It's the forward rate alone, in the high-pressure limit, so a small molecule at a reactor's pressure can be far slower, and a surface far faster. The rates aren't checked against measurements, and an error of 10 kJ/mol changes one 8-fold at 300 °C. The methods share their entropies, whose error can be tenfold too, and isn't in the spread.", "200 °C": {"log10_of_the_rate_per_s": {"ωB97M-V": -20.0, "PBE0-D3(BJ)": -18.6, "r²SCAN-D4": -18.2, "ωB97M(2)": -20.8, "CCSD(T)": -19.9}, "spread_across_methods_in_powers_of_ten": 2.7, "in_ωB97M-V": {"set_by": "the saddle", "ΔH_kJ_per_mol": 302, "log10_of_the_prefactor_of_exp(−ΔH/RT)_per_s": 13.3}}, "300 °C": {"log10_of_the_rate_per_s": {"ωB97M-V": -14.1, "PBE0-D3(BJ)": -12.9, "r²SCAN-D4": -12.6, "ωB97M(2)": -14.8, "CCSD(T)": -14.0}, "spread_across_methods_in_powers_of_ten": 2.2, "in_ωB97M-V": {"set_by": "the saddle", "ΔH_kJ_per_mol": 301, "log10_of_the_prefactor_of_exp(−ΔH/RT)_per_s": 13.4}}, "400 °C": {"log10_of_the_rate_per_s": {"ωB97M-V": -9.9, "PBE0-D3(BJ)": -9.0, "r²SCAN-D4": -8.7, "ωB97M(2)": -10.5, "CCSD(T)": -9.9}, "spread_across_methods_in_powers_of_ten": 1.9, "in_ωB97M-V": {"set_by": "the saddle", "ΔH_kJ_per_mol": 301, "log10_of_the_prefactor_of_exp(−ΔH/RT)_per_s": 13.5}}}, "species": [{"species": "SiH2(NMe2)2", "name": "bis(dimethylamino)silane", "formula": "C4H14N2Si", "spin": "singlet", "starts_relaxed": {"by the learned potential": 32, "by DFT, until clearly higher": 2}, "in_PBE0-D3(BJ)": {"bonds_to_the_centre": [{"ligand": "H", "count": 2, "distances_Å": {"Si–H": 1.493}, "bond_order": 0.88, "relaxed_force_constant_N_per_m": 268, "ligand's_intrinsic_charge_e": -0.18}, {"ligand": "NMe2", "count": 2, "distances_Å": {"Si–N": 1.713}, "bond_order": 0.87, "relaxed_force_constant_N_per_m": 427, "ligand's_intrinsic_charge_e": -0.35}], "angles_degrees": {"H–Si–H": [109], "H–Si–N": [103, 116], "N–Si–N": [110]}, "centre's_charge_e": {"intrinsic": 1.05, "Bader": 2.95}, "dipole_moment_D": 0.87, "highest_filled_level_eV": -6.24, "orbital_gap_eV": 6.02, "zero_point_energy_kJ_per_mol": 479.2, "entropy_at_298_K_J_per_mol_K": 412, "strongest_harmonic_infrared_bands_[cm⁻¹,km/mol]": [[916, 303], [1028, 189], [2161, 188], [2984, 393], [3022, 185]], "atoms_Å": "Si 0.000 0.000 0.000; H -1.161 -0.906 -0.244; H -0.040 1.107 -1.000; C 2.685 -0.578 0.168; N 1.348 -1.052 -0.088; C 1.298 -2.361 -0.685; H 2.652 0.399 0.652; H 3.223 -1.263 0.835; H 3.275 -0.484 -0.754; H 1.792 -3.102 -0.045; H 0.263 -2.674 -0.826; H 1.795 -2.391 -1.665; C -0.369 2.203 1.655; N 0.015 0.824 1.501; C 0.128 0.107 2.746; H 0.354 2.742 2.279; H -0.408 2.696 0.683; H -1.355 2.310 2.127; H 0.457 -0.917 2.563; H -0.825 0.070 3.291; H 0.866 0.581 3.406"}}, {"species": "Si(NMe2)2", "name": "bis(dimethylamido)silicon", "formula": "C4H12N2Si", "spin": "singlet", "spins_tried": ["singlet", "triplet"], "starts_relaxed": {"by the learned potential": 38, "by DFT, until clearly higher": 2}, "in_PBE0-D3(BJ)": {"bonds_to_the_centre": [{"ligand": "NMe2", "count": 2, "distances_Å": {"Si–N": 1.73}, "bond_order": 1.05, "relaxed_force_constant_N_per_m": 393, "ligand's_intrinsic_charge_e": -0.29}], "angles_degrees": {"N–Si–N": [105]}, "centre's_charge_e": {"intrinsic": 0.58, "Bader": 1.51}, "dipole_moment_D": 2.01, "highest_filled_level_eV": -5.84, "orbital_gap_eV": 5.12, "zero_point_energy_kJ_per_mol": 435.8, "entropy_at_298_K_J_per_mol_K": 393, "strongest_harmonic_infrared_bands_[cm⁻¹,km/mol]": [[1003, 250], [1238, 85], [1314, 102], [2995, 354], [3038, 142]], "atoms_Å": "Si 0.000 0.000 0.000; C 2.450 -0.368 -1.462; N 1.207 0.315 -1.198; C 1.069 1.533 -1.964; H 3.286 0.340 -1.405; H 2.626 -1.150 -0.725; H 2.476 -0.820 -2.462; H 0.169 2.070 -1.654; H 0.981 1.327 -3.038; H 1.932 2.194 -1.820; C -0.442 -2.171 1.563; N 0.145 -1.691 0.332; C 0.626 -2.762 -0.507; H 0.307 -2.638 2.213; H -1.226 -2.913 1.367; H -0.888 -1.339 2.114; H -0.145 -3.535 -0.606; H 0.859 -2.396 -1.505; H 1.521 -3.247 -0.096"}}, {"species": "H2", "name": "hydrogen", "formula": "H2", "smiles": "[H][H]", "spin": "singlet"}], "run_times": ["search over shapes, conformers and spins, with the learned potential OrbMol-v2, 3 runs (2 to 21 atoms): 10 to 83 s each on 4 vCPUs (AMD EPYC).", "PBE0-D3(BJ) relaxations and vibrations, in the DFT code, 2 runs (19 to 21 atoms): 41 to 66 s each on 8 vCPUs (AMD EPYC).", "single points in four functionals, with PBE0's charges and bond orders, in the DFT code, 3 runs (19 to 21 atoms): 60 to 105 s each on 8 vCPUs (AMD EPYC).", "PBE0-D3(BJ) relaxations and vibrations, in the DFT code (2 atoms): 3 s on 4 vCPUs (AMD EPYC).", "single points in four functionals, with PBE0's charges and bond orders, in the DFT code (2 atoms): 10 s on 4 vCPUs (AMD EPYC).", "CCSD(T) in a triple-zeta basis, and MP2 in a quadruple-zeta one, in the DFT code, 3 runs (19 to 21 atoms): 128 to 306 s each on 16 vCPUs (AMD EPYC).", "CCSD(T) in a triple-zeta basis, and MP2 in a quadruple-zeta one, in the DFT code (2 atoms): 3 s on 4 vCPUs (AMD EPYC).", "search for the saddle point, with the learned potential OrbMol-v2 (21 atoms): 454 s on 4 vCPUs (AMD EPYC).", "PBE0-D3(BJ) saddle search and vibrations, in the DFT code (21 atoms): 113 s on 8 vCPUs (AMD EPYC)."]}